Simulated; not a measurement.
{"formula": "LiCaYBr6", "space_group": "P-31c", "property": "spin–orbit splittings at the band edges", "method": {"name": "r²SCAN with spin–orbit coupling", "program": "dft", "known_error": "In our tests on 11 semiconductors with no atom heavier than tellurium, r²SCAN's split-off energies were typically 5% under the measured ones (in Carrier and Wei, arXiv:cond-mat/0403409), while its gaps are usually too narrow, and its spin splittings have had only one test against measurement (Sakano et al., arXiv:1205.3005)."}, "notes": ["The bands, and so the gap, were made self-consistent with spin–orbit coupling, with no atom moved.", "The crystal has an inversion, which with time reversal keeps every level twofold, so no band's spins are split.", "The remaining notes are on the crystal's structure and ground state.", "The gap of a halide in r²SCAN+rVV10 is typically 25 to 35% too narrow, by our tests."], "caution": "Some of these results are doubtful; see the notes after them.", "values": {"r²SCAN_gap_without_the_coupling_eV": 4.46, "r²SCAN_gap_with_the_coupling_eV": 4.35, "valence_top_at": "Γ", "conduction_bottom_at": "M", "valence_spin_splitting_meV": 0, "valence_spin_splitting_coefficient_α_eV_Å": 0, "conduction_spin_splitting_meV": 0, "conduction_spin_splitting_coefficient_α_eV_Å": 0}, "structure": {"cell": {"a": 6.932, "c": 12.756}, "sites": [["Li", "2c", "1/3", "2/3", 0.25], ["Ca", "2b", 0, 0, 0], ["Y", "2d", "2/3", "1/3", 0.25], ["Br", "12i", 0.0074, 0.3499, 0.127]], "relaxed_in": "r²SCAN+rVV10", "starting_structure": "a calculated one from the Alexandria database"}, "ground_state": {"method": "r²SCAN+rVV10", "program": "dft", "energy_above_hull_meV_per_atom": 9, "magnetic_order": "none"}, "notes_on_the_results": {"notes": ["Without the coupling, the valence edge at Γ has three levels within 129 meV. With it, the second pair of levels there lies 117 meV lower than the first, and the third 202 meV lower. The closest fit to one threefold level has a split-off energy of 111 meV. That doesn't count as a value, since without the coupling another level lies only 52 meV beyond them, and may be among those pairs.", "Without the coupling, the conduction edge isn't a threefold level that lies clear of the other bands, so it gets no split-off energy."]}, "run_times": {"this_property": ["r²SCAN single point, 2 runs (18 atoms): 13 s (32 k-points) and 17 s (75 k-points) on 4 vCPUs (Intel Xeon).", "r²SCAN single point with band energies (18 atoms, 32 k-points, bands at 25 k-points): 7 s on 16 vCPUs (Intel Xeon).", "r²SCAN single point with band energies (18 atoms, 32 k-points, bands at 9 k-points): 19 s on 4 vCPUs (Intel Xeon).", "r²SCAN+SOC single point with band energies (18 atoms, 32 k-points, with a search for the band edges over many further k-points): 9 s on 16 vCPUs (AMD EPYC).", "Together these used 7.5 vCPU-minutes."]}}